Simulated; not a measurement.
{"formula": "Sr3Si2P4", "space_group": "C2/c", "property": "Seebeck coefficient against doping and temperature", "of": {"carriers": "holes"}, "method": {"name": "Boltzmann equation at a constant relaxation time, on r²SCAN's bands with spin–orbit coupling and without rVV10", "program": "The DFT code and BoltzTraP2 26.3.1", "known_error": "In our only tests with gaps over 1 eV in r²SCAN, on three oxides and TiCoSb, whose gaps reach 2.2 eV, it fell short of all 14 measured coefficients, typically by a third. Our checks add no k-points between the lines that a note describes, so a value can occasionally be off by several times what they show, above all where many bands cross near an edge, as in a supercell."}, "notes": ["Each mass is that of one parabolic band with as many holes and the same conductivity or Seebeck coefficient.", "The values without an axis are for grains of all orientations side by side. In so low a symmetry the axes are the conductivity's principal ones, which are found anew at each doping and temperature.", "While one sign of carrier conducts, the coefficient depends on how the relaxation time changes with energy, and not on its length. The second set of values has scattering in proportion to the density of states, which in doped crystals missed measurements by more, nearly always falling short, and sometimes had the wrong sign.", "The highest power factor is sought among the dopings of 10¹⁷ to 10²¹ per cm³ that give the coefficient the carriers' own sign, and leave the Fermi level within 0.5 eV of the gap.", "Doping only moves the Fermi level in the static crystal's bands, which is crude at 10²¹ per cm³. Phonon drag and polarons are left out, and whether the crystal can be so doped or so heated isn't calculated.", "The remaining notes are on the crystal's structure and ground state.", "The gap in r²SCAN+rVV10 is typically 20 to 30% too narrow, by our tests."], "caution": "Some of these results are doubtful; see the notes after them.", "values": {"net_doping_per_cm3": [1e+18, 1e+19, 1e+20, 1e+21], "seebeck_coefficient_microvolt_per_K": {"300 K": [610, 412, 218, 52], "600 K": [681, 483, 286, 103], "900 K": [654, 527, 330, 144]}, "seebeck_coefficient_with_scattering_by_density_of_states_microvolt_per_K": {"300 K": [574, 377, 189, 24], "600 K": [646, 447, 250, 59], "900 K": [null, 481, 288, 94]}, "seebeck_coefficient_by_axis_microvolt_per_K": {"best conducting": {"300 K": [609, 411, 217, 52], "600 K": [677, 479, 281, 92], "900 K": [669, 516, 318, 125]}, "second": {"300 K": [613, 415, 220, 52], "600 K": [691, 493, 296, 126], "900 K": [714, 552, 356, 178]}, "third": {"300 K": [609, 411, 217, 52], "600 K": [682, 484, 287, 106], "900 K": [553, 529, 334, 148]}}, "conductivity_over_relaxation_time_1e18_per_ohm_m_s": {"300 K": [0.018, 0.18, 1.8, 15], "600 K": [0.016, 0.16, 1.6, 13], "900 K": [0.014, 0.13, 1.3, 11]}, "conductivity_over_relaxation_time_by_axis_1e18_per_ohm_m_s": {"best conducting": {"300 K": [0.032, 0.32, 3.2, 26], "600 K": [0.028, 0.27, 2.7, 22], "900 K": [0.023, 0.22, 2.2, 18]}, "second": {"300 K": [0.012, 0.12, 1.2, 9.7], "600 K": [0.01, 0.1, 1.0, 9.0], "900 K": [0.0098, 0.095, 0.94, 8.6]}, "third": {"300 K": [0.011, 0.11, 1.1, 9.0], "600 K": [0.0096, 0.096, 0.94, 7.8], "900 K": [0.009, 0.08, 0.79, 6.8]}}, "undoped_seebeck_coefficient_microvolt_per_K": {"600 K": -648, "900 K": -484}, "undoped_seebeck_coefficient_with_scattering_by_density_of_states_microvolt_per_K": {"600 K": -980, "900 K": -660}, "undoped_seebeck_coefficient_by_axis_microvolt_per_K": {"best conducting": {"600 K": -927, "900 K": -658}, "second": {"600 K": -449, "900 K": -367}, "third": {"600 K": null, "900 K": -195}}, "undoped_conductivity_over_relaxation_time_1e18_per_ohm_m_s": {"600 K": 8.4e-05, "900 K": 0.007}, "undoped_conductivity_over_relaxation_time_by_axis_1e18_per_ohm_m_s": {"best conducting": {"600 K": 0.00012, "900 K": 0.01}, "second": {"600 K": 0.0001, "900 K": 0.0084}, "third": {"600 K": 2.5e-05, "900 K": 0.0026}}, "undoped_carriers_of_each_sign_per_cm3": {"600 K": 1100000000000000.0, "900 K": 1e+17}, "fermi_level_below_the_valence_band_top_eV": {"300 K": [-0.12, -0.06, 0.01, 0.14], "600 K": [-0.3, -0.18, -0.05, 0.12], "900 K": [-0.49, -0.32, -0.13, 0.08]}, "conductivity_mass_in_electron_masses": {"300 K": [1.5, 1.5, 1.6, 1.9], "600 K": [1.8, 1.8, 1.8, 2.2], "900 K": [2.1, 2.1, 2.2, 2.6]}, "seebeck_mass_in_electron_masses": {"300 K": [2.5, 2.5, 2.4, 1.7], "600 K": [2.1, 2.1, 2.1, 1.9], "900 K": [2.0, 2.0, 2.0, 1.9]}, "highest_power_factor_over_relaxation_time_1e10_W_per_m_K2_s": {"300 K": 9.3, "600 K": 17, "900 K": 24}, "doping_at_that_power_factor_per_cm3": {"300 K": 2e+20, "600 K": 4e+20, "900 K": 7e+20}, "seebeck_coefficient_at_that_power_factor_microvolt_per_K": {"300 K": 160, "600 K": 174, "900 K": 175}, "gap_of_these_bands_eV": 1.19}, "structure": {"cell": {"a": 9.009, "b": 16.35, "c": 7.184, "beta": 122.34}, "sites": [["Sr", "4e", 0, 0.0575, 0.25], ["Sr", "4e", 0, 0.5646, 0.25], ["Sr", "4e", 0, 0.8118, 0.25], ["Si", "8f", 0.1542, 0.32, 0.3462], ["P", "8f", 0.2451, 0.4307, 0.2546], ["P", "8f", 0.2467, 0.1973, 0.2867]], "relaxed_in": "r²SCAN+rVV10", "starting_structure": "a guess, made by putting other elements into another crystal's structure, and relaxing or resizing it with learned potentials"}, "ground_state": {"method": "r²SCAN+rVV10", "program": "dft", "energy_above_hull_meV_per_atom": 0, "magnetic_order": "none"}, "notes_on_the_results": {"notes": ["The undoped crystal's own electrons and holes change the coefficient by 10 μV/K or more up to 10¹⁸ per cm³ at 900 K, and the second set's often at heavier doping and lower temperature too. Those values hang on the gap, and on giving electrons and holes the same relaxation time. r²SCAN usually makes a gap too narrow. HSE06 gives these bands a gap of 1.56 eV.", "The bands have a gap of 1.19 eV, against a gap of 1.19 eV without spin–orbit coupling.", "Within 0.3 eV of their top, the valence bands have maxima at a point near k = (0.4, 0, −0.52) (2 valleys), at Γ (one valley, 0.21 eV lower), at a point near k = (0.47, 1, −0.22) (2 valleys, 0.24 eV lower) and at a point near k = (0.32, 0.02, 0.18) (2 valleys, 0.30 eV lower). Here k is in the reciprocal axes of the conventional cell. Valleys with a barrier of under 15 meV between them count as one. Where two bands cross, the interpolation can make the crossing look like a valley.", "The sums count the calculated bands' states within 1.2 eV of the band edges, with BoltzTraP2's limit on the Fermi function's argument (fd._FD_XMAX) set to 60. For the second set, our script finds the mean squared velocity at each energy in bins of 0.005 meV, on up to eight randomly shifted k-meshes.", "BoltzTraP2 interpolated the bands from 859 k-points that symmetry leaves distinct, and misses further points near the edges by about 2 meV. The crystal's lattice planes lie up to 8.2 Å apart, so each k-point near a band edge was put on a line of 12 across the zone, at right angles to those planes. As a check, the sums were repeated with lines of half as many, and with a Fourier series that is smoother from one line to the next, each time with other random shifts. That changes the given tables of Seebeck coefficients and conductivities by 5% or less, with a coefficient's size taken as at least 86 μV/K and at most 500. Any that it changes by over 5%, or doesn't give, is null, as is an axis's coefficient wherever its conductivity is. So is any mass or power factor that rests on one, or itself changes by over 10%, or whose best doping isn't settled.", "The undoped values hang on the gap, and the coefficient above all on the assumption that electrons and holes have the same relaxation time. At 600 K they hold only for a perfect crystal, since a real one's defects can outnumber so few carriers. At 300 K so few carriers cross the gap that they aren't given."]}, "run_times": {"this_property": ["r²SCAN single point (18 atoms, 24 k-points): 10 s on 4 vCPUs (AMD EPYC).", "r²SCAN single point (18 atoms, 90 k-points): 12 s on 16 vCPUs (AMD EPYC).", "r²SCAN single point with band energies, 2 runs (18 atoms, 24 k-points): 9 s (bands at 20 k-points) and 10 s (bands at 45 k-points) on 16 vCPUs (AMD EPYC).", "r²SCAN single point with band energies (18 atoms, 24 k-points, bands at 15 k-points): 19 s on 4 vCPUs (AMD EPYC).", "r²SCAN+SOC single point with band energies, 3 runs (18 atoms, 24 k-points): from 26 s (bands at 32 k-points) to 2.0 min (bands at 183 k-points) on 16 vCPUs, summing to 4.2 min.", "r²SCAN+SOC single point with band energies, 3 runs (18 atoms, 24 k-points, bands at 187 k-points): 3.3 to 3.7 min each on 16 vCPUs (Intel Xeon), summing to 11 min.", "BoltzTraP2, band interpolation and Boltzmann transport, 3 runs (18 atoms, 14 bands): from 24 s (663 irreducible k-points) to 26 s (859 irreducible k-points) on 4 vCPUs (AMD EPYC), summing to 75 s.", "BoltzTraP2, band interpolation and search for valleys (18 atoms, 14 bands, 304 irreducible k-points): 2 s on 4 vCPUs (Intel Xeon).", "Together these used 4.2 vCPU-hours."]}}